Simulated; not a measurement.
{"step": "CHCHCCHCH* → CHCHCCHC* + H*", "face": "Rh(100)", "about": "Part of a network of reactions for the thermal atomic layer deposition of Rh on itself. The slab was cut from the crystal at rev-vdW-DF2's lattice (a = 3.811 Å), and is 7.6 Å thick, with its lowest 60% of atoms held. In rev-vdW-DF2 its surface energy is 14% above that of the lowest face that was tried, (111). In rev-vdW-DF2's tests of this slab with Cl, CO and an adatom, a finer k-mesh than the energies' moved an energy of adsorption by up to 0.01 eV (0.6%), a wider cell (where the site was the same) by 0.007 eV (0.4%), and more held layers by 0.02 eV (1.1%), where the percentages are of those energies' mean size.", "method": "Plane-wave PAW DFT in our DFT code. rev-vdW-DF2 made the structures and vibrations, from starts that learned potentials proposed, and r²SCAN+rVV10, optB88-vdW and RPBE are single points on those structures. optB88-vdW is close kin to rev-vdW-DF2, so their agreement shows little, and RPBE has no dispersion, so it binds large fragments too weakly. A star marks what is adsorbed. Each fragment is alone in its cell on a clean face, where a film that grows is crowded and rough. Energies are electronic, with no zero-point energy unless they say so. The slab is Rh80, with its lowest 48 atoms held, in a cell of 1.16 nm² by 25 Å, with a dipole correction. Its k-mesh is 2×2 shifted for structures and 3×3 for energies, which are extrapolated from a Gaussian smearing of 0.2 eV. Each energy had a search for lower electronic states. rev-vdW-DF2's also tested for a magnet, and the other methods have spin only where it found one. Wavenumbers are with the slab held still, so by the reduced mass the stretch of a bond to one of its atoms is too low, by up to about half where that atom is much the lighter. Reactants and products are each at their lowest found, and apart, from runs that aren't among those timed here. Atoms count as bonded within 1.22 times the sum of their covalent radii plus 0.1 Å, and hollows of different stacking aren't told apart.", "search": "The learned potential PET-MAD began 18 scans and 40 guesses with the bonds half made, and refined the lowest, which it also tried at 24 other places. Another learned potential climbed from 32 copies of the lowest tops. DFT tried 1 of the lowest paths, and a lower one may exist. Moves between sites and conformers are taken to be faster than the step. One calculator jumped between all these structures, which is the likely cause of any warning on its trajectory's energy.", "known_errors": ["Against 15 barriers of small molecules on Ru, Rh, Ir and NiAl, derived from measurements (three are those of functionals that match molecular beams, one of them RPBE), the mean absolute error was 0.41 eV (46% of the mean size) in rev-vdW-DF2, 0.50 (55%) in r²SCAN+rVV10, 0.35 (39%) in optB88-vdW and 0.16 (18%) in RPBE. On average rev-vdW-DF2 put the 7 from the gas 0.56 eV (77%) too low, the 5 splittings on the surface 0.29 eV (31%) too low and the 3 recombinations 0.28 eV (22%) too high. In rev-vdW-DF2, 29 differences between them of over 0.2 eV (0.87 on average) were 58% off, and 86% had the right sign. So rev-vdW-DF2 missed our pass mark (0.2 eV and 25%, with differences under 50% off and 85% right in sign). RPBE met it. Trends between faces are barely tested. No measured case had a halogen, a precursor or a large ligand, or was on Mo or a silicide.", "A random 162 steps were searched again on PET-MAD alone, about three times as hard and from another seed. In rev-vdW-DF2 its top was over 0.1 eV lower (about 14% of a typical barrier) in 24, and that much higher in 11. Only 10 of the lower ones were converged saddles that lead to the products, and those were at most 0.5 eV lower.", "As a test of the program alone, VASP made r²SCAN+rVV10 single points on the same structures for 1099 steps of smaller fragments without spin. Its barriers differed from our DFT code's by a mean 0.004 eV (0.6% of their mean size), and by at most 0.03."], "outcome": "The top is a saddle that was converged on DFT's forces, with a negative curvature along its mode. DFT relaxations from its two sides gave the structures before and after it. Those could stop at 0.05 eV/Å, so either may be a shelf and no true minimum.", "top_above_the_reactants_eV": {"rev-vdW-DF2": 0.99, "r²SCAN+rVV10": 0.96, "optB88-vdW": 1.07, "RPBE": 1.03, "range": "0.11 eV, 11% of their mean size (0.11 eV without RPBE)"}, "reaction_energy_eV": {"rev-vdW-DF2": 0.38, "r²SCAN+rVV10": 0.3, "optB88-vdW": 0.46, "RPBE": 0.43, "range": "0.16 eV, 41% of their mean size (0.16 eV without RPBE)", "signs": "agree"}, "rates": {"about": "By transition-state theory, at kT/h over the highest in free energy of the top and the two sides, with no tunnelling, diffusion or count of equivalent paths. Where two fragments meet, a constant is per site, and is to be multiplied by both coverages. The adsorbate's atoms vibrate harmonically on a rigid slab, with imaginary modes and those under 50 cm⁻¹ raised to that, which understates the entropy of what is loosely bound.", "°C": [200, 300, 400], "forward": {"rev-vdW-DF2_zero_point_change_to_the_top_eV": -0.14, "rev-vdW-DF2_prefactor_over_the_top_at_300_°C_per_s": "9.3e+12", "log10_rate_constant_per_s": {"rev-vdW-DF2": [3.8, 5.5, 6.7], "r²SCAN+rVV10": [4.2, 5.8, 6.9], "optB88-vdW": [3.0, 4.8, 6.1], "RPBE": [3.4, 5.2, 6.4], "range": [1.2, 1.0, 0.8], "range_without_RPBE": [1.2, 1.0, 0.8]}}, "backward": {"rev-vdW-DF2_zero_point_change_to_the_top_eV": 0.0, "rev-vdW-DF2_prefactor_over_the_top_at_300_°C_per_s": "5.1e+12", "log10_rate_constant_per_s": {"rev-vdW-DF2": [6.2, 7.4, 8.2], "r²SCAN+rVV10": [5.7, 6.9, 7.8], "optB88-vdW": [6.2, 7.4, 8.2], "RPBE": [6.3, 7.5, 8.3], "range": [0.6, 0.6, 0.5], "range_without_RPBE": [0.5, 0.5, 0.4]}}}, "in_rev-vdW-DF2": {"apart": {"CHCHCCHCH*": "C to 2 Rh (×3); C to 1 Rh (×2)", "CHCHCCHC*": "C to 3 Rh; C to 1 Rh (×2); C to 2 Rh (×2)", "H*": "H to 2 Rh"}, "along_the_path": {"before": {"eV_against_the_top_on_the_structures_mesh": -0.95, "parting_C1–H2_Å": 1.1, "bonded": "C to 2 Rh (×3); C to 1 Rh (×2)"}, "top": {"eV_against_the_top_on_the_structures_mesh": 0.0, "parting_C1–H2_Å": 1.59, "bonded": "C to 3 Rh; H to 1 Rh; C to 1 Rh (×2); C to 2 Rh (×2)"}, "after": {"eV_against_the_top_on_the_structures_mesh": -0.59, "parting_C1–H2_Å": 2.88, "bonded": "C to 3 Rh; H to 2 Rh; C to 1 Rh (×2); C to 2 Rh (×2)"}}, "at_the_top": {"bonds_to_the_slab_Å": {"C1–Rh(s)": [1.96, 1.97, 2.44], "H2–Rh(s)": [1.63], "C3–Rh(s)": [2.19], "C5–Rh(s)": [2.04, 2.13], "C6–Rh(s)": [2.33], "C8–Rh(s)": [2.0, 2.12]}, "own_bonds_Å": {"C1–C3": 1.43, "C3–H4": 1.1, "C3–C5": 1.43, "C5–C6": 1.44, "C6–H7": 1.1, "C6–C8": 1.42, "C8–H9": 1.1}, "bader_charge_e": -0.64, "bader_charges_e": {"C1": -0.28, "H2": -0.01, "C3": -0.06, "H4": 0.07, "C5": -0.18, "C6": -0.06, "H7": 0.04, "C8": -0.22, "H9": 0.05}, "work_function_eV": {"clean": 5.37, "with_it": 4.83}, "d_band_centre_of_the_bonded_atoms_when_clean_eV": -1.7, "largest_move_of_a_slab_atom_Å": 0.27, "wavenumbers_cm-1": "772i 140 242 315 345 354 392 406 457 483 546 581 627 739 799 855 985 1127 1134 1189 1193 1328 1387 1823 2971 3002 3003", "structure_Å": "C1 0.00 0.00 1.22; H2 -0.97 -1.14 1.76; C3 -0.33 1.14 2.01; H4 -1.01 1.06 2.87; C5 0.22 2.38 1.56; C6 -0.20 3.66 2.07; H7 -0.85 3.66 2.96; C8 0.35 4.87 1.59; H9 0.30 5.78 2.20; Rh(s) -1.31 -1.01 0.17; Rh(s) -1.23 1.79 0.12; Rh(s) 1.46 -0.75 0.13; Rh(s) 1.57 1.98 0.08; Rh(s) -1.19 4.55 0.16; Rh(s) 1.58 4.63 0.04"}}, "run_times": ["a search for a fragment's poses with the learned potential PET-MAD (89 atoms): 875 s on 16 vCPUs (Intel Xeon).", "a search for a step's saddles with the learned potential PET-MAD (89 atoms): 795 s on 16 vCPUs (AMD EPYC).", "rev-vdW-DF2 search for a saddle and its ends in our DFT code, with the learned potential PET-MAD choosing the steps (89 atoms): 936 s on 16 vCPUs (Intel Xeon).", "rev-vdW-DF2 relaxation of a slab in our DFT code (80 atoms): 67 s on 16 vCPUs (Intel Xeon).", "rev-vdW-DF2 single point on a slab in our DFT code, with a search for lower electronic states, 3 runs (80 to 89 atoms): 36 to 509 s each on 16 vCPUs (AMD EPYC).", "r²SCAN+rVV10 single point on a slab in our DFT code, with a search for lower electronic states, 2 runs (80 to 89 atoms): 157 to 473 s each on 16 vCPUs (AMD EPYC, Intel Xeon).", "optB88-vdW single point on a slab in our DFT code, with a search for lower electronic states, 2 runs (80 to 89 atoms): 129 to 167 s each on 16 vCPUs (Intel Xeon).", "RPBE single point on a slab in our DFT code, with a search for lower electronic states, 2 runs (80 to 89 atoms): 62 to 153 s each on 16 vCPUs (AMD EPYC, Intel Xeon).", "searches for saddles and their ends with a learned potential, and not DFT (89 atoms): 11 s on one shared H100.", "rev-vdW-DF2 force constants of an adsorbate by finite differences in our DFT code, 2 runs (89 atoms): 904 to 1,102 s each on 16 vCPUs (Intel Xeon)."]}